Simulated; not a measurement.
{"formula": "Ca6Bi2AsP", "space_group": "P2_1/c", "property": "point defect", "of": {"defect": "Ca vacancy", "site": ["Ca", "4e", 0.3635, 0.1993, 0.0547]}, "method": {"name": "DD-RSH-CAM supercell at one k-point, with the atoms held where r²SCAN+rVV10 left them after a search in PBEsol, and corrected for its size", "program": "VASP 6.6.1, with our DFT code for the band gap and the permittivities, and pydefect 0.10.1 for the correction"}, "notes": ["Charges from +4 to −2 were calculated, in a supercell of 60 atoms whose images lie 10.9 Å apart. There, at one mean-value k-point, away from Γ, VASP relaxed 53 defect structures with PBEsol, and then, with r²SCAN+rVV10, the best at each charge that the defect held. A relaxation stops, often at its first step in the second functional, once it is predicted to gain under 4 meV more in the first or 8 meV in the second, and that gain is counted. One that runs out of steps may have up to 50 meV left. The size correction (after Kumagai and Oba) uses a static permittivity of 17 to 25 by axis. Of three sites it is on the one that is lowest at a charge of −2, by 0.07 and 0.08 eV in PBEsol. Its other charges were started only there, and on another site its levels may differ.", "The remaining notes are on the crystal's structure and ground state.", "Without spin–orbit coupling, the gap in r²SCAN+rVV10 of a compound of Pb, Bi or Po can be far wider than the real one, as it is in PbTe and Bi₂Te₃.", "With spin–orbit coupling a gap in r²SCAN+rVV10 is usually too narrow, so it needn't be nearer the real one than the gap without."], "caution": "Some of these results are doubtful; see the notes after them.", "structure": {"cell": {"a": 7.514, "b": 7.875, "c": 13.065, "beta": 125.12}, "sites": [["Ca", "4e", 0.1447, 0.0444, 0.2525], ["Ca", "4e", 0.2504, 0.6944, 0.054], ["Ca", "4e", 0.3635, 0.1993, 0.0547], ["Bi", "4e", 0.2678, 0.0653, 0.7499], ["As", "2a", 0, 0, 0], ["P", "2d", 0.5, 0, 0.5]], "relaxed_in": "r²SCAN+rVV10", "starting_structure": "a calculated one from the Alexandria database"}, "values": {"host_band_gap_eV": 1.49, "stable_charges": [4, 3, 2, -2], "further_charges_may_be_stable": true, "transition_levels": [{"charges": "+4/+3", "above_valence_band_eV": 0.04, "below_conduction_band_eV": 1.45}, {"charges": "+3/+2", "above_valence_band_eV": 0.11, "below_conduction_band_eV": 1.38}, {"charges": "+2/-2", "above_valence_band_eV": 0.6, "below_conduction_band_eV": 0.89}]}, "ground_state": {"method": "r²SCAN+rVV10", "program": "our DFT code", "energy_above_hull_meV_per_atom": 6, "magnetic_order": "none"}, "notes_on_the_results": {"notes": ["VASP then ran DD-RSH-CAM on eight of the defect's structures and on the perfect cell, with the atoms held. Those are the states that were stable in r²SCAN or might become so, and the hybrid hasn't tested any other charge. The valence-band top is the perfect cell's highest level, moved by r²SCAN's step from its k-point to the true top, and the gap of 1.5 eV is DD-RSH-CAM's by our DFT code. These values leave out spin–orbit coupling, which narrows the ground state's gap by 0.28 eV. DD-RSH-CAM's share of exact exchange falls from 100% at short range to 12% at long range, which is the inverse of the crystal's electronic permittivity, and is half way between at 0.4 Å.", "As the Fermi level rises through the gap, the defect's charge goes from +4 to +3, then +2, then −2. (+4/+3) lies 0.04 eV above the valence-band top and 1.45 eV below the conduction-band bottom. (+3/+2) lies 0.11 eV above the valence-band top and 1.38 eV below the conduction-band bottom. (+2/−2) lies 0.60 eV above the valence-band top and 0.89 eV below the conduction-band bottom. It takes more than one electron at once (negative U), and there the charge +1 lies 0.47 eV higher, 0 lies 0.09 eV higher and −1 lies 0.09 eV higher.", "Counting from the valence-band top, the study from r²SCAN+rVV10's energies, in HSE06's gap of 1.4 eV, has (+3/+2) at 0.00 eV; (+2/−1) at 0.41 eV; (−1/−2) at 0.52 eV. That puts (+3/+2) 1.37 eV, (+2/−1) 0.96 eV and (−1/−2) 0.85 eV below HSE06's conduction-band bottom. That study's energy at a charge of −1 isn't plain r²SCAN's, whose self-interaction tends to spread a carrier. The trapped hole's energy is taken from its orbital, as calculated in the same structure without that carrier.", "At a charge of −2, its nearest P (at first 2.83 Å away) moves about 0.15 Å outwards, its nearest As (at first 2.86 Å away) moves by under 0.05 Å on average, and its nearest Bi (at first 3.22 Å away) moves about 0.1 Å outwards. At a charge of +2, one Bi atom nearby moves 3.5 Å, into the empty site, and then has 1 P at 2.87 Å, 1 As at 3.03 Å and 1 Bi at 3.19 Å. At a charge of +3, with one unpaired electron and 47% of the atoms' spin on one Bi, one Bi atom nearby moves 3.2 Å, into the empty site, and then has 1 P at 2.83 Å, 1 As at 2.95 Å and 1 Bi at 3.13 Å. At a charge of +4, one Bi atom nearby moves 3.1 Å, into the empty site, and then has 1 P at 2.71 Å, 1 As at 2.82 Å and 1 Bi at 3.07 Å.", "With self-interaction taken out, the study in r²SCAN traps a hole 0.52 eV from the valence-band top, at a charge of −1. Methods can differ by half an eV or more on such a carrier, even on one structure.", "At a charge of +4, +2 and 0 at least one starting structure didn't settle, or rearranged the whole cell, and is left out. At a charge of 0 or above, the vacancy's holes can bond the anions around it in many ways. So further starting structures brought those anions together, or moved one towards the empty site. The most promising new structures, if any, were also relaxed in r²SCAN+rVV10, and count where it finds them clearly lower. A still lower one isn't ruled out. That near the valence-band top, and at so high a charge, (+4/+3) and (+3/+2) may not lie in the gap at all, given the error of the correction for the cell's size.", "At a charge of +2, +3 and +4 it has in effect become Bi on Ca's site beside a vacancy of Bi. No barrier to that change was calculated, so a plain vacancy may persist, with other levels. Only the nearest neighbours are listed, so longer bonds may be left out.", "The charge +3 is stable by only 0.04 eV, which is within this method's error, so it may not be stable at all."], "on_the_method": {"known_error": "This sort of defect wasn't checked systematically, but donors' levels deeper than 0.1 eV were 0.4 eV from measured ones on average, and anion vacancies' 0.2 eV."}}, "run_times": {"this_property": ["Our DFT code, r²SCAN DFPT permittivity and Born charges with their ground state (20 atoms, 36 k-points, further k-points of its own for the field's response): 3.0 min on 16 vCPUs (AMD EPYC).", "Our DFT code, RPA@r²SCAN dielectric matrix at one q-point with its ground state (20 atoms, 1 k-point, 2,638 empty bands, 100 eV screening cutoff): 97 s on 16 vCPUs (Intel Xeon).", "Our DFT code, DD-RSH-CAM single point (20 atoms, 24 k-points): 5.5 min on 32 vCPUs (Intel Xeon).", "Our DFT code, r²SCAN single point (20 atoms, 18 k-points): 19 s on 4 vCPUs (AMD EPYC).", "Our DFT code, r²SCAN single point (20 atoms, 72 k-points): 20 s on 16 vCPUs (AMD EPYC).", "Our DFT code, r²SCAN single point with band energies (20 atoms, 18 k-points, bands at 53 k-points): 23 s on 16 vCPUs (AMD EPYC).", "Our DFT code, r²SCAN single point with band energies (20 atoms, 18 k-points, bands at 5 k-points): 26 s on 4 vCPUs (AMD EPYC).", "Our DFT code, HSE06 single point (20 atoms, 24 k-points): 3.4 min on 32 vCPUs (Intel Xeon).", "Our DFT code, r²SCAN single point with band energies (20 atoms, 36 k-points, bands at 4 k-points): 7 s on 16 vCPUs (AMD EPYC).", "Our DFT code, r²SCAN DFPT Γ-point phonons, permittivity and Born charges with their ground state (20 atoms, 36 k-points, further k-points of its own for the field's response): 4.8 min on 16 vCPUs (Intel Xeon).", "pydefect, finite-size charge corrections, 64 runs: 1 to 7 s each on 4 vCPUs, summing to 2.8 min.", "Its runs, timed or not, include those on the perfect crystal, and the semilocal search for the defect's structures."]}}